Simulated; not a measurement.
{"formula": "PtS", "space_group": "P4_2/m", "property": "point defect", "of": {"defect": "Br on S's site"}, "method": {"name": "HSE06 supercell at one k-point, with the atoms held where r²SCAN left them after a search in PBEsol, and corrected for its size", "program": "VASP 6.6.1, with our DFT code for the band gap and the permittivities, and pydefect 0.10.1 for the correction", "known_error": "Twenty donors' levels were 0.13 eV from measured ones on average, but the eight deeper than 0.1 eV were 0.3 off and the worst 1.2."}, "notes": ["Charges from +1 to −1 were calculated, in a supercell of 64 atoms whose images lie 11.3 Å apart. There, at one mean-value k-point, away from Γ, VASP relaxed eight defect structures with PBEsol, and then, with r²SCAN, the best at each charge that the defect held. A relaxation stops, often at its first step in the second functional, once it is predicted to gain under 4 meV more in the first or 8 meV in the second, and that gain is counted. One that runs out of steps may have up to 50 meV left. The size correction (after Kumagai and Oba) uses a static permittivity of 15.3 to 15.9 by axis, from our DFT code's perturbation theory with r²SCAN. That functional gives this crystal a direct gap of only 0.54 eV, so the permittivity is a rough one, from a coarse k-mesh that avoids the points of high symmetry.", "Only the nearest neighbours are listed, so longer bonds may be left out.", "A shallow level's depth isn't the hybrid's own, since the model takes its mass and permittivity from the study in r²SCAN.", "The remaining notes are on the crystal's structure and ground state.", "A real form can lie above another if it is made at high pressure or temperature. DFT can also misrank two forms, as r²SCAN puts rutile above anatase, and hcp Co above bcc."], "caution": "Some of these results are doubtful; see the notes after them.", "values": {"host_band_gap_eV": 1.25, "stable_charges": [1, 0], "transition_levels": [{"charges": "+1/0", "above_valence_band_eV": 1.21, "below_conduction_band_eV": 0.04, "kind": "shallow donor"}]}, "structure": {"cell": {"a": 6.45, "c": 6.616}, "sites": [["Pt", "2c", 0, 0.5, 0], ["Pt", "2e", 0, 0, 0.25], ["Pt", "4j", 0.4709, 0.2556, 0], ["S", "8k", 0.1937, 0.3072, 0.2269]], "relaxed_in": "r²SCAN", "starting_structure": "a calculated one from the Materials Project"}, "ground_state": {"method": "r²SCAN", "program": "our DFT code", "energy_above_hull_meV_per_atom": 36, "magnetic_order": "none"}, "notes_on_the_results": {"notes": ["VASP then ran HSE06 on two of the defect's structures and on the perfect cell, with the atoms held. Those are the states that were stable in r²SCAN or might become so, and the hybrid hasn't tested any other charge. The valence-band top is the perfect cell's highest level, moved by r²SCAN's step from its k-point to the true top, and the gap of 1.3 eV is HSE06's by our DFT code. These values leave out spin–orbit coupling, which narrows the ground state's gap by 0.07 eV.", "As the Fermi level rises through the gap, the defect's charge goes from +1 to 0. (+1/0) is shallow: no deeper state of its electron was found, and a hydrogen-like model with a calculated band mass of 0.69 free-electron masses binds it by roughly 0.039 eV. No negative state was found to be stable in the gap.", "Counting from the valence-band top, the study from r²SCAN's energies, in the same gap, has (+1/0) shallow, about 0.039 eV from the conduction-band bottom by a hydrogen-like model.", "At a charge of +1, it has 4 Pt at 2.46 to 2.50 Å, where S had 4 Pt at 2.32 to 2.36 Å.", "This method can miss carriers that trap themselves on low-spin Co in its oxides, so it may miss one on Pt here, and a shallow level may in truth be deep. At a charge of −1 the extra electrons spread widely from each of the search's usual starting structures that settled in PBEsol, whose conduction band lies too low. So four distorted starting structures were relaxed again at a k-point where that band lies 0.26 eV higher. None gave a settled structure with those electrons localised in the gap. A DX centre isn't ruled out.", "The remaining notes are on the crystal's structure and ground state.", "The crystal lies 36 meV per atom above another structure of this formula, a measured one (COD 1011334) in space group P4_2/mmc.", "In r²SCAN, a gap as narrow as this crystal's is often half the real one, or less."]}, "run_times": {"this_property": ["Our DFT code, r²SCAN single point (16 atoms, 36 k-points): 6 s on 4 vCPUs (AMD EPYC).", "Our DFT code, HSE06 single point with band energies (16 atoms, 54 k-points, bands at 5 k-points): 1.7 min on 16 vCPUs (AMD EPYC).", "Our DFT code, r²SCAN single point with band energies (16 atoms, 5×5×5 k-mesh, bands at 4 k-points): 14 s on 4 vCPUs (AMD EPYC).", "Our DFT code, r²SCAN DFPT permittivity and Born charges with their ground state (16 atoms, 32 k-points): 2.5 min on 16 vCPUs (AMD EPYC).", "Our DFT code, r²SCAN DFPT Γ-point phonons with their ground state (16 atoms, 32 k-points): 10 min on 16 vCPUs (AMD EPYC).", "pydefect, finite-size charge corrections, 8 runs: 1 to 2 s each on 4 vCPUs, summing to 13 s.", "Its runs, timed or not, include those on the perfect crystal, and the semilocal search for the defect's structures."]}}